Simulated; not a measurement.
{"formula": "RuCuSn4", "space_group": "I4/mcm", "property": "Mössbauer parameters", "of": {"nucleus": "119Sn"}, "method": {"name": "r²SCAN", "program": "dft", "known_error": "In our tests its isomer shifts missed 27 measured ones by 0.12 mm/s on average, and its splittings were typically a quarter off, and too large for tin(II)."}, "notes": ["The parameters are for atoms at rest. Velocities are for the γ ray of 23.87 keV. The splitting has the sign of eQVzz, for the excited level's tabulated quadrupole moment Q of −132 mb (Stone, IAEA, INDC(NDS)-0833, 2021).", "The isomer shift is against CaSnO₃ or SnO₂, from the density at the nucleus by a straight line that is fitted to the measured shifts of 27 sites. How well it ranks similar crystals hasn't been tested.", "Spin–orbit coupling is left out, which can move the gradients at and beside Sn. In our tests it moved some heavy elements' by next to nothing, and Bi's in Bi₂Se₃ by over half.", "Where the asymmetry is near 1, the signs and Vzz's axis say little.", "The remaining notes are on the crystal's structure and ground state.", "r²SCAN puts grey tin, the reference for Sn, about 0.1 eV per atom too far below white tin, the metal (against the real difference in Mehl et al., arXiv:2010.07168). So a metal's formation energy can be about 0.1 eV too high for each Sn atom, as our fit to measured intermetallics also finds, with a wide scatter. That changes its energy above the hull only where elemental Sn is a competing phase."], "structure": {"cell": {"a": 6.614, "c": 11.057}, "sites": [["Ru", "4a", 0, 0, 0.25], ["Cu", "4c", 0, 0, 0], ["Sn", "16l", 0.1589, 0.6589, 0.1351]], "relaxed_in": "r²SCAN", "starting_structure": "a calculated one from the Alexandria database"}, "values": {"sites": {"Sn": {"isomer_shift_mm_per_s": 2.04, "quadrupole_splitting_mm_per_s": -0.91, "Vzz_1e21_V_per_m2": 9.78, "asymmetry": 0.9, "Vzz_axis": "at 80° to its shortest bond (to Ru)"}}}, "ground_state": {"method": "r²SCAN", "program": "dft", "energy_above_hull_meV_per_atom": 50, "magnetic_order": "none"}, "notes_on_the_results": {"notes": ["By Löwdin's projections, Sn's valence shell holds 1.45 s and 2.61 p electrons, of which the p orbital along the axis of Vzz holds 0.81 electrons, and the two across it 0.90 each on average. These counts move charge from anions to cations, so they compare only between sites with like neighbours, and to about 0.03 electron. In our tests an imbalance of under 0.2 electron followed the gradient poorly. In a few test crystals an s electron was worth about +3.6 mm/s of shift, and a p electron −0.4."]}, "run_times": {"this_property": ["r²SCAN single point with electric field gradients (12 atoms, 800 k-points): 13 s on 16 vCPUs (AMD EPYC).", "r²SCAN single point with electric field gradients (12 atoms, 432 k-points): 29 s on 4 vCPUs (AMD EPYC).", "r²SCAN single point (12 atoms, 432 k-points): 27 s on 4 vCPUs (AMD EPYC).", "Together these used 7.2 vCPU-minutes."]}}